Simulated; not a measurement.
{"formula": "PdSe2O5", "space_group": "C2/c", "property": "Bader charges", "method": {"name": "r²SCAN+rVV10, with Bader's analysis of the density", "program": "our DFT code", "known_error": "In our tests on over 100 crystals, our DFT code's and VASP's mean charges of an element differed by 0.01 e in the median, and by about 0.3 e at most, in perchlorates, where our DFT code's match a calculation with all the electrons."}, "notes": ["A Bader charge is not an oxidation state: in a salt it's usually smaller, and in an alloy it also counts how the atoms share the space.", "Our own script averages the atoms' charges, and gives any maximum of the density on a bond between two like atoms of a non-metal or metalloid to those atoms.", "The remaining notes are on the crystal's structure and ground state.", "In our tests on compounds of Rh, Ir, Pd, Pt or Au with oxygen or a halogen, the gap in r²SCAN+rVV10 was typically 30 to 50% narrower than HSE06's, which may itself be too wide."], "values": {"mean_charges_e": {"Pd": 0.99, "Se": 2.12, "O": -1.05}, "mean_basin_volumes_Å3": {"Pd": 17.4, "Se": 14.2, "O": 13.7}}, "structure": {"cell": {"a": 12.172, "b": 5.598, "c": 7.065, "beta": 107.59}, "sites": [["Pd", "4a", 0, 0, 0], ["Se", "8f", 0.1397, 0.4115, 0.3208], ["O", "4e", 0, 0.5508, 0.25], ["O", "8f", 0.1296, 0.2299, 0.1266], ["O", "8f", 0.1293, 0.2313, 0.5076]], "relaxed_in": "r²SCAN+rVV10", "starting_structure": "a measured one from the Crystallography Open Database"}, "ground_state": {"method": "r²SCAN+rVV10", "program": "our DFT code", "energy_above_hull_meV_per_atom": 0, "magnetic_order": "none"}, "run_times": {"this_property": ["Our DFT code, r²SCAN+rVV10 single point with Bader charges (16 atoms, 200 k-points): 11 s on 16 vCPUs (AMD EPYC)."]}}